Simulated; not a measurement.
{"formula": "CuAu4Al2", "space_group": "R-3m", "property": "plasma frequency and Fermi velocity", "method": {"name": "r²SCAN", "program": "The DFT code and BoltzTraP2 26.3.1", "known_error": "In our tests on 28 metals, its plasma frequencies missed the measured ones by 13% in the median and were mostly too high, most of all in the magnets Fe and FeSn, at 1.7 and 2.6 times the measured."}, "notes": ["BoltzTraP2 interpolated the bands from 213 irreducible k-points. The sums over the Fermi surface are at 300 K, without spin–orbit coupling. The plasma frequency is Drude's, unscreened. All electrons are taken to have one mean free path λ, which isn't calculated. Correlations that make electrons heavier are left out."], "structure": {"cell": {"a": 4.355, "c": 21.025}, "sites": [["Cu", "3a", 0, 0, 0], ["Au", "6c", 0, 0, 0.1288], ["Au", "6c", 0, 0, 0.382], ["Al", "6c", 0, 0, 0.2523]], "relaxed_in": "r²SCAN", "starting_structure": "a calculated one from the Alexandria database"}, "values": {"plasma_frequency_eV": 6.89, "rms_fermi_velocity_1e5_m_per_s": 11.4, "resistivity_times_mean_free_path_1e-16_ohm_m2": 12.4, "lowest_plasma_frequency_eV": 5.07, "highest_plasma_frequency_eV": 7.63, "resistivity_times_mean_free_path_along_best_axis_1e-16_ohm_m2": 10.4, "resistivity_times_mean_free_path_along_worst_axis_1e-16_ohm_m2": 20.4}, "ground_state": {"method": "r²SCAN", "program": "dft", "energy_above_hull_meV_per_atom": 0, "magnetic_order": "none"}, "notes_on_the_results": {"notes": ["The plasma frequency is 7.63 eV in the ab plane and 5.07 along c, with a root mean square of 6.89. On their own k-mesh, these sums have 0.23 states per eV and atom at the Fermi level.", "The resistivity times λ is 10.4 × 10⁻¹⁶ Ω m² in the ab plane and 20.4 along c, with a harmonic mean of 12.4."]}, "run_times": {"this_property": ["r²SCAN single point with band energies, 2 runs (7 atoms, 500 k-points): 15 s (bands at 98 k-points) and 24 s (bands at 213 k-points) on 4 vCPUs (AMD EPYC).", "r²SCAN single point with band energies (7 atoms, 500 k-points, bands at 320 k-points): 9 s on 16 vCPUs (AMD EPYC).", "BoltzTraP2, band interpolation and Boltzmann transport, 2 runs (7 atoms, 5 bands): 9 s (98 irreducible k-points) and 10 s (213 irreducible k-points) on 4 vCPUs (AMD EPYC).", "Together these used 6.3 vCPU-minutes."]}}